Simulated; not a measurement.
{"material": "ZrO2 with Si on 6.25% of the cation sites and Ti on 6.25% of the cation sites, stress-free", "series": ["Fluorite oxides with 2 Si on cation sites and 2 Ti on cation sites, in a cell of 32 formula units, stress-free: the host changes", "ZrO2 with 2 Si on cation sites and 2 X on cation sites, in a cell of 32 formula units, stress-free: the element X changes", "ZrO2 with n Si on cation sites and n Ti on cation sites, in a cell of 32 formula units, stress-free: the number n changes"], "method": "Plane-wave PAW DFT in our DFT code, with static nuclei, in a neutral periodic cell of 32 formula units, Zr28Si2Ti2O64. Structures were searched with the learned potential PET-MAD, which also proposed the steps, and relaxed on r²SCAN+rVV10's forces at the k-point (¼, ¼, ¼). Values in r²SCAN, PBEsol and LDA are each relaxed again in that functional, on its own lattice, and HSE06's are single points on the r²SCAN+rVV10 structures. Energies, gaps and charges are taken on four k-points that include Γ, after a search for lower electronic states, which also tries spin in the main method, and in the others if the gap is narrow. A gap is between the last filled and the first empty level there, a defect's included. The smooth cutoff is centred at 570 eV, or 510 eV in HSE06. The cell's edges are free and its angles held, but for the monoclinic phase's own. The polar phase's long axis is a, its polar and spacer layers alternate along b, and its polar axis is c. Space groups are those of the pure oxides. Each phase was tested for a plateau by relaxing its atoms further, towards 0.001 eV/Å, and then its cell if they moved, and any fall of over 0.5 meV per formula unit was kept. The cations are in one fixed quasi-random arrangement. Coordinations are Hoppe's effective ones, with their weighted bond lengths. The search for the tetragonal phase leans against forms in which Hf and Zr lose their eighth bond, and of two searches for a sevenfold phase, one that keeps it whole is preferred to one that half collapses. Two cells' levels are lined up by the mean electrostatic potential at their O atoms. There is no vibrational, surface or interface energy.", "known_errors": ["The checks against measurements give mean differences, for r²SCAN+rVV10 unless another method is named. Our marks were set beforehand. A value's is in brackets, and changes between compositions or stresses have to be within 50% of their size, with 80% going the right way.", "The polar phase's lattice constants, against measured ones of HfO2 with Ce, Y or Zr and of ZrO2: 0.6% off on 16 values (mark 1%). This met our marks.", "The HSE06 gap, against a film of Hf0.5Zr0.5O2: 6% too high on 1 value (mark 10%). This met our marks.", "The tetragonal phase's energy over the monoclinic's at 0 K, against the heats of that change in hot HfO2 and ZrO2: 28% too high on 2 values (mark 30%); the change is 98% off. This missed our marks.", "Whether the dopants with which one lab found a high remanent polarisation (Y, La, Sr, Ba, Nd, Sm and Er) favour polar over monoclinic HfO2, at 6.25%, more than those with a low one (Al, Ga, In, Mg, Co and Ni): 42 of 42 pairs go the right way. This met our marks. The order within either group wasn't tested.", "Which way HfO2's phases move with more Y, Sr, Ba, Mg or Ce, against experiment: 5 of 6 go the right way. This met our marks. The wrong one is Mg's.", "Other dopants weren't checked, nor the effects of vacancies or strain.", "VASP's r²SCAN+rVV10 differs by 6% on 23 energies (of 36 meV per formula unit on average).", "In undoped crystals, on 33 energies (of 47 meV per formula unit on average), the differences from the RPA are 6% for r²SCAN+rVV10, 33% for r²SCAN, 13% for PBEsol, 35% for LDA and 50% for HSE06.", "A doped cell's stress-free phases are searched twice, the second time harder. So a lower form may remain.", "Another quasi-random arrangement of the dopants changed 84 energies between phases by 24% on average, and 28 meV per formula unit at most."], "doubts": ["Some of these results are doubtful; see the notes after them."], "energy_over_the_monoclinic_phase_meV_per_formula_unit": {"antipolar orthorhombic (Pbca)": {"r²SCAN+rVV10": 64.2, "r²SCAN": 85.9, "PBEsol": 72.4, "LDA": 54.0, "HSE06": 103.9, "methods_agree_on_the_sign": "yes"}, "tetragonal (P4₂/nmc)": {"r²SCAN+rVV10": -14.5, "r²SCAN": 0.8, "PBEsol": 7.0, "LDA": -15.1, "HSE06": 16.1, "methods_agree_on_the_sign": "no"}}, "lowest_of_these": {"r²SCAN+rVV10": "tetragonal", "r²SCAN": "monoclinic or tetragonal (within 2 meV)", "PBEsol": "monoclinic", "LDA": "tetragonal", "HSE06": "monoclinic"}, "r²SCAN+rVV10_over_the_polar_phase_in_two_other_quasi_random_arrangements_searched_once_meV_per_formula_unit": [{"monoclinic": -40.5, "antipolar": 3.2, "tetragonal": -45.5}, "no polar phase was found"], "phases": {"polar orthorhombic (Pca2₁)": {"search": "PET-MAD relaxed 27 starts, of which 0 kept this phase, and r²SCAN+rVV10 refined 2.", "not_found": "In r²SCAN+rVV10 it relaxed to a structure nearer to the tetragonal phase. It ended 0.26 Å rms from the pure tetragonal phase, with 0 atoms over 0.7 Å from its sites, and 12% of the way to the Pbcn phase. That end lies at -14.5 meV per formula unit from the monoclinic phase."}, "monoclinic (P2₁/c)": {"search": "PET-MAD relaxed 67 starts, of which 67 kept this phase, and r²SCAN+rVV10 refined 6.", "r²SCAN+rVV10": {"a_b_c_A": [5.338, 5.099, 5.108], "angles_deg": [90.0, 90.0, 97.7], "volume_per_cation_site_A3": 34.45, "by_element": {"Si": {"coordination": 4.4, "bond_A": 1.718, "bader_charge_e": 3.3}, "Zr": {"coordination": 6.4, "bond_A": 2.127, "bader_charge_e": 2.69}, "Ti": {"coordination": 5.3, "bond_A": 1.949, "bader_charge_e": 2.35}, "O": {"coordination": 3.0, "bond_A": 2.063, "bader_charge_e": -1.35}}}, "r²SCAN": {"a_b_c_A": [5.355, 5.114, 5.123], "angles_deg": [90.0, 90.0, 97.9]}, "PBEsol": {"a_b_c_A": [5.323, 5.093, 5.112], "angles_deg": [90.0, 90.0, 98.2]}, "LDA": {"a_b_c_A": [5.274, 5.054, 5.071], "angles_deg": [90.0, 90.0, 98.1]}, "gap_eV": {"r²SCAN+rVV10": 3.44, "r²SCAN": 3.42, "PBEsol": 3.05, "LDA": 3.09, "HSE06": 4.74}}, "antipolar orthorhombic (Pbca)": {"search": "PET-MAD relaxed 51 starts, of which 51 kept this phase, and r²SCAN+rVV10 refined 2.", "r²SCAN+rVV10": {"a_b_c_A": [5.205, 4.983, 5.072], "volume_per_cation_site_A3": 32.89, "by_element": {"Si": {"coordination": 4.8, "bond_A": 1.761, "bader_charge_e": 3.28}, "Zr": {"coordination": 6.7, "bond_A": 2.142, "bader_charge_e": 2.69}, "Ti": {"coordination": 5.9, "bond_A": 2.015, "bader_charge_e": 2.34}, "O": {"coordination": 3.1, "bond_A": 2.084, "bader_charge_e": -1.35}}}, "r²SCAN": {"a_b_c_A": [5.215, 4.995, 5.089]}, "PBEsol": {"a_b_c_A": [5.195, 4.975, 5.06]}, "LDA": {"a_b_c_A": [5.157, 4.939, 5.015]}, "gap_eV": {"r²SCAN+rVV10": 3.27, "r²SCAN": 3.27, "PBEsol": 2.89, "LDA": 2.89, "HSE06": 4.53}}, "tetragonal (P4₂/nmc)": {"search": "PET-MAD relaxed 59 starts, of which 59 kept this phase, and r²SCAN+rVV10 refined 8.", "r²SCAN+rVV10": {"a_b_c_A": [5.236, 5.034, 5.049], "volume_per_cation_site_A3": 33.27, "by_element": {"Si": {"coordination": 4.0, "bond_A": 1.664, "bader_charge_e": 3.31}, "Zr": {"coordination": 6.3, "bond_A": 2.132, "bader_charge_e": 2.7}, "Ti": {"coordination": 5.8, "bond_A": 1.994, "bader_charge_e": 2.37}, "O": {"coordination": 2.9, "bond_A": 2.064, "bader_charge_e": -1.36}}, "rms_shift_from_the_pure_phase_A": 0.27, "share_of_Hf_and_Zr_with_eight_bonds_of_those_that_vacancies_allow": 0.71}, "r²SCAN": {"a_b_c_A": [5.266, 5.043, 5.064]}, "PBEsol": {"a_b_c_A": [5.212, 5.024, 5.04]}, "LDA": {"a_b_c_A": [5.133, 4.992, 5.008]}, "gap_eV": {"r²SCAN+rVV10": 3.29, "r²SCAN": 3.38, "PBEsol": 2.92, "LDA": 2.88, "HSE06": 4.58}}, "non-polar orthorhombic (Pbcn)": {"search": "PET-MAD relaxed 27 starts, of which 0 kept this phase, and r²SCAN+rVV10 refined 2.", "not_found": "In r²SCAN+rVV10 it relaxed to a structure nearer to the tetragonal phase. It ended 0.26 Å rms from the pure tetragonal phase, with 0 atoms over 0.7 Å from its sites, and 12% of the way to the Pbcn phase. That end lies at -14.6 meV per formula unit from the monoclinic phase."}}, "r²SCAN+rVV10_structure_of_the_polar_start's_end": {"cell_A": [[10.471, 0.0, 0.0], [0.0, 10.069, 0.0], [0.0, 0.0, 10.098]], "fractional_positions": {"Si": "0.9980 0.9930 0.0125; 0.5032 0.4993 0.5260", "Zr": "0.0059 0.0002 0.5130; 0.9970 0.2298 0.2494; 0.0003 0.2350 0.7797; 0.9997 0.4929 0.0180; 0.0019 0.4942 0.5163; 0.9982 0.7584 0.2568; 0.0010 0.7573 0.7746; 0.2587 0.0125 0.2703; 0.2610 0.9961 0.7730; 0.2670 0.2643 0.0423; 0.2503 0.2526 0.5292; 0.2354 0.4913 0.7749; 0.2582 0.7505 0.0088; 0.2420 0.7448 0.5054; 0.4961 0.0004 0.0221; 0.4946 0.9901 0.5261; 0.5068 0.2609 0.2882; 0.4992 0.2640 0.7647; 0.5056 0.5135 0.0179; 0.5006 0.7305 0.2833; 0.7324 0.9844 0.2753; 0.7394 0.0064 0.7725; 0.7350 0.2488 0.0118; 0.7637 0.2383 0.5100; 0.7601 0.4878 0.2646; 0.7556 0.5067 0.7610; 0.7450 0.7522 0.0213; 0.7645 0.7447 0.5286", "Ti": "0.2262 0.5087 0.2709; 0.4929 0.7370 0.7542", "O": "0.1587 0.1420 0.1575; 0.1060 0.1354 0.4014; 0.1512 0.1188 0.6553; 0.0781 0.0861 0.9052; 0.1034 0.3853 0.1548; 0.1734 0.3973 0.4084; 0.0910 0.3656 0.6477; 0.1453 0.3520 0.9012; 0.1544 0.6370 0.1463; 0.0882 0.6299 0.3893; 0.1587 0.6125 0.6352; 0.0994 0.6114 0.8923; 0.0777 0.8887 0.1097; 0.1467 0.8769 0.3694; 0.0951 0.8593 0.6201; 0.1650 0.8464 0.8605; 0.4094 0.1438 0.1516; 0.3564 0.1347 0.4002; 0.4021 0.1159 0.6533; 0.3372 0.1200 0.9095; 0.3491 0.3986 0.1818; 0.4287 0.3802 0.4431; 0.3371 0.3534 0.6788; 0.3997 0.3750 0.9194; 0.4102 0.6560 0.1166; 0.3327 0.6291 0.3584; 0.4177 0.6106 0.6114; 0.3531 0.6274 0.8652; 0.3301 0.9034 0.1194; 0.3953 0.8752 0.3881; 0.3483 0.8581 0.6389; 0.4184 0.8689 0.8818; 0.6573 0.1232 0.1482; 0.6024 0.1086 0.4003; 0.6490 0.1467 0.6505; 0.5852 0.1415 0.9002; 0.5990 0.3766 0.1381; 0.6715 0.3470 0.3736; 0.5863 0.4118 0.6363; 0.6468 0.3899 0.8859; 0.6512 0.6250 0.1575; 0.5841 0.5886 0.4151; 0.6550 0.6562 0.6677; 0.5922 0.6546 0.9001; 0.5801 0.8784 0.1660; 0.6420 0.8536 0.4119; 0.5860 0.8902 0.6762; 0.6672 0.9106 0.9316; 0.9153 0.0947 0.1101; 0.8569 0.1169 0.3717; 0.9027 0.1262 0.6291; 0.8337 0.1523 0.8686; 0.8550 0.3540 0.1370; 0.9190 0.3655 0.3835; 0.8395 0.3829 0.6273; 0.9012 0.3895 0.8796; 0.9025 0.6090 0.1473; 0.8407 0.6112 0.4007; 0.9077 0.6251 0.6455; 0.8487 0.6412 0.8914; 0.8321 0.8477 0.1724; 0.8988 0.8659 0.4083; 0.8480 0.8734 0.6657; 0.9127 0.8918 0.9169"}}, "notes_on_the_results": {"doubts": ["The cell that is listed as the monoclinic phase is strongly distorted, and lies 37% of the way to the tetragonal phase."]}, "run_times": ["one phase's search with PET-MAD, and its r²SCAN+rVV10 relaxations in our DFT code, 20 runs (96 atoms): 158 to 756 s each on 8 vCPUs (AMD EPYC, AMD EPYC 9755, Intel Xeon).", "tighter r²SCAN+rVV10 relaxations of the phases in our DFT code, 10 runs (96 atoms): 51 to 118 s each on 8 vCPUs (AMD EPYC 9755, Intel Xeon 6975P-C).", "r²SCAN+rVV10 single points in our DFT code, with a search for lower electronic states and Bader charges (96 atoms): 771 s on 8 vCPUs (AMD EPYC 9755).", "the phases, bands and saddle relaxed again in r²SCAN, in our DFT code, with steps from PET-MAD (96 atoms): 156 s on 8 vCPUs (AMD EPYC 9755).", "tighter r²SCAN relaxations of the phases in our DFT code (96 atoms): 165 s on 8 vCPUs (AMD EPYC 9755).", "r²SCAN single points in our DFT code, with a search for lower electronic states (96 atoms): 239 s on 8 vCPUs (AMD EPYC 9755).", "the phases, bands and saddle relaxed again in PBEsol, in our DFT code, with steps from PET-MAD (96 atoms): 157 s on 8 vCPUs (AMD EPYC 9755).", "tighter PBEsol relaxations of the phases in our DFT code (96 atoms): 129 s on 8 vCPUs (AMD EPYC 9755).", "PBEsol single points in our DFT code, with a search for lower electronic states (96 atoms): 68 s on 8 vCPUs (AMD EPYC 9755).", "the phases, bands and saddle relaxed again in LDA, in our DFT code, with steps from PET-MAD (96 atoms): 143 s on 8 vCPUs (AMD EPYC 9755).", "tighter LDA relaxations of the phases in our DFT code (96 atoms): 149 s on 8 vCPUs (AMD EPYC 9755).", "LDA single points in our DFT code, with a search for lower electronic states (96 atoms): 57 s on 8 vCPUs (AMD EPYC 9755).", "HSE06 single points in our DFT code, with a search for lower electronic states (96 atoms): 24 s on one H100.", "r²SCAN+rVV10 single points in our DFT code, with a search for lower electronic states (96 atoms): 221 s on 8 vCPUs (AMD EPYC 9755)."]}